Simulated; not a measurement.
{"formula": "Rh2As", "space_group": "Fm-3m", "property": "relaxed structure and formation energy", "method": {"name": "r²SCAN", "program": "dft", "known_error": "On compounds other than oxides and halides in our tests, it missed measured formation enthalpies by 0.06 eV per atom and volumes by 1.6% on average. Its competing phases and elements may have used any of our builds. Put on one zero, their energies agreed within 0.13 meV per atom in nine of ten, but about one magnetic run in fifty ended in another state."}, "notes": ["A learned potential took the relaxation's first steps, and DFT finished it. No distortion of lower symmetry was looked for, except any that an order of spins or orbitals brings, so the crystal may be unstable against one.", "The hull is built from a list of measured and predicted phases of these elements, in the same method. Most of those were relaxed by a learned potential and then loosely by DFT, which in a few left the potential's cell as it was.", "In our tests the cohesive energies of 22 transition metals missed by 0.4 eV per atom on average, and a compound carries its elements' errors in proportion.", "The states at the Fermi level are averaged over about 0.1 eV.", "The formation energy is relative to fcc Rh and black As (not its usual form)."], "structure": {"cell": {"a": 5.692}, "sites": [["Rh", "8c", 0.25, 0.25, 0.25], ["As", "4a", 0, 0, 0]], "relaxed_in": "r²SCAN", "before_relaxation": {"source": "a calculated one from the Materials Project", "space_group": "Fm-3m", "cell": {"a": 5.697}, "sites": [["Rh", "8c", 0.25, 0.25, 0.25], ["As", "4a", 0, 0, 0]]}}, "values": {"formation_energy_eV_per_atom": -0.525, "energy_above_hull_meV_per_atom": 0, "cohesive_energy_eV_per_atom": 5.11, "band_gap_eV": 0.0, "states_at_fermi_level_per_eV_per_atom": 0.34, "unenhanced_sommerfeld_coefficient_mJ_per_K2_per_mol_of_atoms": 0.8, "density_g_per_cm3": 10.11, "volume_Å3_per_atom": 15.36, "magnetic_order": "none", "dimensions_of_bonding": 3, "is_polar": false, "nearest_neighbours_Å": {"Rh–As": 2.46}, "neighbours": {"Rh": "4 As at 2.46 Å and 6 Rh at 2.85 Å [RhAs₄ tetrahedron]", "As": "8 Rh at 2.46 Å [AsRh₈ cube]"}, "lowest_mixture_of_other_formulas": [{"formula": "Rh4As3", "space_group": "Pnma", "share_of_atoms": 0.778, "formation_energy_eV_per_atom": -0.526, "structure_is_by_analogy": true}, {"formula": "Rh", "share_of_atoms": 0.222}], "energy_above_that_mixture_meV_per_atom": -116}, "notes_on_the_results": {"notes": ["Through its 4 As, Rh shares edges with 6 Rh, and corners with 16 Rh (Rh–As–Rh 109 to 180°).", "Learned potentials relaxed some other structures of this formula and put them higher, and DFT didn't calculate them. The nearest are in space groups Pnma and P-62m, and are estimated to lie about 105 and 130 meV per atom higher.", "The relaxed crystal is itself among the listed phases, one from the Materials Project, and the Materials Project or the COD lists a sample in its space group.", "No lower state came from starting with parallel spins."]}, "run_times": {"relaxation_and_ground_state": ["r²SCAN single point, 4 runs (3 atoms): from 3 s (9×9×9 k-mesh, spin-polarised, light settings) to 7 s (6×6×6 k-mesh, spin-polarised) on 4 vCPUs, summing to 20 s.", "r²SCAN relaxation, 2 runs (3 atoms, 4 steps): 6 s (17×17×17 k-mesh) and 8 s (9×9×9 k-mesh) on 4 vCPUs.", "r²SCAN single point with band energies (3 atoms, 1,024 k-points, bands at 145 k-points): 6 s on 4 vCPUs (Intel Xeon).", "Together these used 2.7 vCPU-minutes."]}}